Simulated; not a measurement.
{"conductor": "Rh (fcc)", "boundary": "Σ9 (221)[1-10] symmetric tilt boundary", "disorientation_deg": 38.9, "guest": "W", "series": ["The resistance that guests add to the Σ9 (221)[1-10] symmetric tilt boundary of Rh (fcc)", "The resistance that W adds to conductors' grain boundaries"], "method": "Landauer transmission at zero bias between two semi-infinite perfect crystals, from plane-wave PAW DFT in our DFT code, in r²SCAN, PBEsol and LAK (the meta-GGA of Lebeda, Aschebrock and Kümmel), all on one structure. The junction's potential comes from a slab of 78 atoms, with about 15 Å or more of each crystal, k-points that span 38 Å or more, a Gaussian smearing of 0.1 eV and no search for lower electronic states. Each crystal's potential comes from a bulk run of its own. The plane waves fade out smoothly around 450 eV in r²SCAN, 360 eV in PBEsol and 570 eV in LAK. The conductance per area, G, is averaged over the electrons' energies at 300 K, with the atoms at rest, and is summed over 742 inequivalent k-points in r²SCAN, which the program refined. With G₁ and G₂ the perfect crystals' ballistic conductances, the specific resistance is 1/G − (1/G₁ + 1/G₂)/2, a formula that takes the arriving electrons' directions to be randomised. 1 fΩ m² is 10⁻¹⁵ Ω m². Those sizes and methods are of the cell with 4.62 guests per nm². The clean boundary has the same cutoffs, in its own repeat.", "structure_found_by": "The clean boundary is flat, ordered and at 0 K. 1,850 trials on interatomic potentials, ranked by the learned potential PET-MAD, proposed its forms. r²SCAN relaxed the best in a periodic bicrystal, whose boundaries are about 12 Å apart, and this is the lowest that ended soundly, or the simplest that ties with it. It was then set between two perfect crystals at r²SCAN's lattice, which were held at the offset of that bicrystal's grains, and r²SCAN relaxed the 19 Å between them again, in a slab with about 7 Å or more of each. At 1.15 guests per nm², a learned potential proposed the guest's sites, r²SCAN relaxed 6 of them, and the lowest sound one was taken. Each denser cell starts from that site in a smaller repeat, with no new search, so it needn't be the lowest form at its coverage, and whether it would form wasn't calculated. Every cell was relaxed as a bicrystal with guests at one of its two boundaries, whose grains could part and slide, and then between perfect crystals as the clean one was. The guests are an ordered array, and not a random one. The dilute guest had no moment over 0.1 μB, so no cell has spin.", "tests": "On 15 ordered grain boundaries in 11 conductors, 25 Å of each crystal in the slab changed the resistance by at most 0.5%. Relaxing a region about 10 Å thicker around each of those boundaries changed its resistance by at most 2%. As a second code, SIESTA with TBtrans repeated 200 of our smaller ordered boundaries in PBEsol, on the same structures and by the same formula. Of those, 95 had a guest, and 183 were drawn at random. It gave no result on 2 more. Our DFT code's whole resistance differed from SIESTA's by a median 1.3%, and by at most 20%. In seven null tests, in which the guest was the host's own atom in a shaken supercell, the resistance came within 1.5% of the clean boundary's, and our margin for a real change is twice that. Without the refined run, what the guests add in the main method moved by a median 0.2% of the clean boundary's resistance, and by at most 3%, in 51 cells of 19 cases. A null test at copper's coherent twin was then 3.6% off, so without that run the margin is 7% at a boundary that reflects under a tenth.", "lab_check": "We found no usable measurement of what a known amount of an impurity adds to a boundary's resistance. On elemental metals' clean boundaries this method missed its lab check, as in earlier studies, since real polycrystals resisted up to several times as much.", "the_dilute_site": {"about": "In r²SCAN, PBEsol and RPBE, on r²SCAN's structures, scaled to each method's lattice, at a fixed length and at 0 K. A negative energy favours the boundary over the guest's lowest site in the bulk. In 20 tests, twice the area moved such an energy by about 0.04 eV on average (3 to 6% of the mean size), and by 0.2 eV at most. The lab check above isn't of these energies.", "sort": "in place of Rh", "distance_from_the_boundary's_plane_A": 3.55, "segregation_energy_eV": {"r²SCAN": -0.17, "PBEsol": -0.17, "RPBE": -0.15}}, "by_coverage": [{"guests_per_nm2": 1.15, "guests'_spacing_along_their_rows_and_between_those_A": [9.7, 9.0], "doubts": ["Some of these results are doubtful; see the notes after them."], "results": {"r²SCAN": {"specific_resistance_fOhm_m2": 0.451, "conductance_per_fOhm_m2": 1.118, "perfect_crystal's_ballistic_conductance_per_fOhm_m2": 2.26, "percent_of_channels_reflected": 50.4, "program's_estimate_of_the_k_sum's_error_in_the_conductance_percent": 0.8}, "PBEsol": {"specific_resistance_fOhm_m2": 0.454, "conductance_per_fOhm_m2": 1.112, "perfect_crystal's_ballistic_conductance_per_fOhm_m2": 2.24, "percent_of_channels_reflected": 50.5, "program's_estimate_of_the_k_sum's_error_in_the_conductance_percent": 0.9}, "LAK": {"specific_resistance_fOhm_m2": 0.443, "conductance_per_fOhm_m2": 1.132, "perfect_crystal's_ballistic_conductance_per_fOhm_m2": 2.27, "percent_of_channels_reflected": 50.2, "program's_estimate_of_the_k_sum's_error_in_the_conductance_percent": 0.9}}, "clean_boundary's_specific_resistance_fOhm_m2": {"r²SCAN": 0.404, "PBEsol": 0.407, "LAK": 0.397}, "added_resistance_fOhm_m2": {"r²SCAN": 0.047, "PBEsol": 0.047, "LAK": 0.047}, "added_as_percent_of_the_clean": {"r²SCAN": 12, "PBEsol": 11, "LAK": 12}, "agreement": "All 3 methods with a value have it raise the resistance, by 11% to 12%.", "in_r²SCAN": {"guest's_neighbours_within_1.25_times_its_shortest_bonds_A": {"Rh": [2.62, 2.65, 2.65, 2.67, 2.67, 2.67, 2.67, 2.67, 2.67, 2.72, 2.72, 2.72]}, "widening_over_the_clean_boundary_A": 0.01, "grains'_slide_from_the_start_A": 0.02, "largest_change_in_a_distance_under_3.5_A_from_the_start_A": 0.02, "guest's_Bader_charge_e": 1.21}, "notes_on_the_results": {"doubts": ["In r²SCAN and PBEsol and LAK this cell or the clean one lacks the second, refined self-consistent run, so their difference is less sure."]}}, {"guests_per_nm2": 2.31, "guests'_spacing_along_their_rows_and_between_those_A": [5.4, 8.1], "doubts": ["Some of these results are doubtful; see the notes after them."], "results": {"r²SCAN": {"specific_resistance_fOhm_m2": 0.51, "conductance_per_fOhm_m2": 1.049, "perfect_crystal's_ballistic_conductance_per_fOhm_m2": 2.26, "percent_of_channels_reflected": 53.5, "program's_estimate_of_the_k_sum's_error_in_the_conductance_percent": 0.8}, "PBEsol": {"specific_resistance_fOhm_m2": 0.51, "conductance_per_fOhm_m2": 1.046, "perfect_crystal's_ballistic_conductance_per_fOhm_m2": 2.24, "percent_of_channels_reflected": 53.4, "program's_estimate_of_the_k_sum's_error_in_the_conductance_percent": 0.8}, "LAK": {"specific_resistance_fOhm_m2": 0.505, "conductance_per_fOhm_m2": 1.058, "perfect_crystal's_ballistic_conductance_per_fOhm_m2": 2.27, "percent_of_channels_reflected": 53.5, "program's_estimate_of_the_k_sum's_error_in_the_conductance_percent": 0.8}}, "clean_boundary's_specific_resistance_fOhm_m2": {"r²SCAN": 0.404, "PBEsol": 0.407, "LAK": 0.397}, "added_resistance_fOhm_m2": {"r²SCAN": 0.106, "PBEsol": 0.103, "LAK": 0.109}, "added_as_percent_of_the_clean": {"r²SCAN": 26, "PBEsol": 25, "LAK": 27}, "agreement": "All 3 methods with a value have it raise the resistance, by 25% to 27%.", "in_r²SCAN": {"guest's_neighbours_within_1.25_times_its_shortest_bonds_A": {"Rh": [2.62, 2.65, 2.65, 2.67, 2.67, 2.67, 2.67, 2.69, 2.69, 2.72, 2.72, 2.73]}, "widening_over_the_clean_boundary_A": 0.02, "grains'_slide_from_the_start_A": 0.03, "largest_change_in_a_distance_under_3.5_A_from_the_start_A": 0.06, "guest's_Bader_charge_e": 1.2}, "notes_on_the_results": {"doubts": ["In r²SCAN and PBEsol and LAK this cell or the clean one lacks the second, refined self-consistent run, so their difference is less sure."]}}, {"guests_per_nm2": 4.62, "guests'_spacing_along_their_rows_and_between_those_A": [2.7, 8.1], "doubts": ["Some of these results are doubtful; see the notes after them."], "results": {"r²SCAN": {"specific_resistance_fOhm_m2": 0.623, "conductance_per_fOhm_m2": 0.9381, "perfect_crystal's_ballistic_conductance_per_fOhm_m2": 2.25, "percent_of_channels_reflected": 58.4, "program's_estimate_of_the_k_sum's_error_in_the_conductance_percent": 0.8}, "PBEsol": {"specific_resistance_fOhm_m2": 0.622, "conductance_per_fOhm_m2": 0.9367, "perfect_crystal's_ballistic_conductance_per_fOhm_m2": 2.24, "percent_of_channels_reflected": 58.2, "program's_estimate_of_the_k_sum's_error_in_the_conductance_percent": 0.8}, "LAK": {"specific_resistance_fOhm_m2": 0.617, "conductance_per_fOhm_m2": 0.9465, "perfect_crystal's_ballistic_conductance_per_fOhm_m2": 2.28, "percent_of_channels_reflected": 58.4, "program's_estimate_of_the_k_sum's_error_in_the_conductance_percent": 0.8}}, "clean_boundary's_specific_resistance_fOhm_m2": {"r²SCAN": 0.404, "PBEsol": 0.407, "LAK": 0.397}, "added_resistance_fOhm_m2": {"r²SCAN": 0.218, "PBEsol": 0.214, "LAK": 0.221}, "added_as_percent_of_the_clean": {"r²SCAN": 54, "PBEsol": 53, "LAK": 56}, "agreement": "All 3 methods with a value have it raise the resistance, by 53% to 56%.", "in_r²SCAN": {"guest's_neighbours_within_1.25_times_its_shortest_bonds_A": {"Rh": [2.64, 2.66, 2.66, 2.67, 2.67, 2.69, 2.69, 2.71, 2.71, 2.73], "W": [2.69, 2.69]}, "widening_over_the_clean_boundary_A": 0.05, "grains'_slide_from_the_start_A": 0.07, "largest_change_in_a_distance_under_3.5_A_from_the_start_A": 0.05, "guest's_Bader_charge_e": 1.01}, "notes_on_the_results": {"doubts": ["In r²SCAN and PBEsol and LAK this cell or the clean one lacks the second, refined self-consistent run, so their difference is less sure."]}}], "the_boundary": {"about": "In r²SCAN, for the clean boundary in the periodic bicrystal. A bond joins atoms within 3.24 Å. An atom is disturbed if its neighbours lie, as a root mean square, over a tenth of the shortest bond from their places in either grain.", "lattice_constants_A": [3.801, 3.801, 3.801], "energy_J_m2": 1.179, "excess_volume_A3_per_A2": 0.27, "repeat's_area_A2": 21.7, "the_boundary's_plane_is": "a glide plane", "disturbed_atoms_per_nm2": 36.9, "net_bonds_missing_per_nm2": 27.7, "shortest_distances_A": {"bicrystal": {"Rh–Rh": 2.49}, "bulk": {"Rh–Rh": 2.69}}}, "structure_at_4.62_guests_per_nm2": {"guest's_place_among_the_atoms_between_counted_from_0": 9, "repeat_in_the_plane_A": [[2.6874, 0.0, 0.0], [0.0, 8.0623, 0.0]], "lower_crystal": {"fills_the_heights_below_A": 2.679, "vectors_A": [[-2.6874, 0.0, 0.0], [0.0, -8.0623, 0.0], [1.3437, 2.2395, 0.6334]], "atoms_A": [["Rh", 2.015, 6.035, 6.163]]}, "atoms_between_A": [["Rh", 0.671, 2.897, 2.993], ["Rh", 2.015, 5.142, 3.619], ["Rh", 0.671, 7.388, 4.274], ["Rh", 2.015, 1.578, 4.882], ["Rh", 0.671, 3.804, 5.538], ["Rh", 2.015, 6.053, 6.185], ["Rh", 0.671, 0.185, 6.837], ["Rh", 2.015, 2.434, 7.421], ["Rh", 0.671, 4.733, 8.084], ["W", 2.015, 6.921, 8.776], ["Rh", 0.671, 1.104, 9.308], ["Rh", 2.014, 3.381, 9.964], ["Rh", 0.671, 5.539, 10.649], ["Rh", 2.014, 7.895, 11.226], ["Rh", 0.671, 2.02, 11.797], ["Rh", 2.015, 6.07, 12.903], ["Rh", 0.671, 3.909, 13.445], ["Rh", 2.015, 1.588, 14.042], ["Rh", 0.671, 7.461, 14.711], ["Rh", 2.015, 5.2, 15.357], ["Rh", 0.671, 2.964, 15.973], ["Rh", 2.015, 0.737, 16.593], ["Rh", 0.671, 6.56, 17.24], ["Rh", 2.015, 4.307, 17.869], ["Rh", 0.671, 2.076, 18.5], ["Rh", 2.015, 7.904, 19.139], ["Rh", 0.671, 5.66, 19.755], ["Rh", 2.015, 3.422, 20.401], ["Rh", 0.671, 1.182, 21.028], ["Rh", 2.015, 7.001, 21.666]], "upper_crystal": {"fills_the_heights_above_A": 21.979, "vectors_A": [[2.6874, 0.0, 0.0], [0.0, 8.0623, 0.0], [-1.3437, -2.2395, 0.6334]], "atoms_A": [["Rh", 0.671, 2.08, 18.495]]}}, "run_times": ["r²SCAN relaxation between two leads, in our DFT code (52 atoms): 14 s on one H200.", "r²SCAN relaxation of a bicrystal and its third vector, in our DFT code, 4 runs (76 to 152 atoms): 35 to 225 s each on 32 vCPUs (AMD EPYC, AMD EPYC 9755, Intel Xeon).", "r²SCAN relaxation between two leads, in our DFT code, 3 runs (52 to 208 atoms): 70 to 593 s each on 32 vCPUs (AMD EPYC 9755, Intel Xeon).", "r²SCAN transmission in our DFT code, 3 runs (78 to 312 atoms): 41 to 419 s each on one H100.", "PBEsol transmission in our DFT code (312 atoms): 376 s on one H100.", "LAK transmission in our DFT code (312 atoms): 378 s on one H100.", "PBEsol transmission in our DFT code, 3 runs (78 to 156 atoms): 831 to 2,224 s each on 32 vCPUs (AMD EPYC 9755, Intel Xeon).", "LAK transmission in our DFT code, 3 runs (78 to 156 atoms): 751 to 3,098 s each on 32 vCPUs (AMD EPYC 9755, Intel Xeon).", "r²SCAN relaxation of a bicrystal and its third vector, in our DFT code, 2 runs (38 atoms): 23 to 77 s each on 16 vCPUs (AMD EPYC, AMD EPYC 9755).", "r²SCAN transmission in our DFT code (78 atoms): 934 s on 32 vCPUs (AMD EPYC 9755)."]}